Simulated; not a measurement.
{"formula": "Rb3Na2UF9", "space_group": "P-3m1", "property": "orbital make-up of the electronic states", "method": {"name": "r²SCAN+U (U = 1 eV on uranium), with Löwdin's projections of the states", "program": "dft", "known_error": "We haven't tested it with a U on an f shell, and without a U another choice of orbitals often changes a share by 10 to 60% of itself, and typically moves a centre by 0.1 eV, or by 0.3 for an early metal's d and 0.7 for a metal's p."}, "notes": ["The DFT code projects the states on free atoms' orbitals, made orthogonal by Löwdin's method, and our own script averages over energy, so counts and shares are approximate.", "A shell's centre is the mean energy of the middle 80% of its filled states, over all its element's atoms, and its marks are the means around their 10% and 90% points. Its count includes its share of the bonds, so a formally empty shell has one too.", "What a shell has below the lowest energy that is counted, as in the 2s bands of N, O and F, is left out, so its count can be short.", "Energies are from the valence-band top, and states are counted down to −12 eV, or −17 for Rb 4p. A shell may have gaps between its marks, so its centre is a mean and needn't be a level. Weight in a distant band can pull a mark far out, and the centre too.", "The U lowers the filled states of the shell that it acts on and raises the empty ones, so these figures depend on its size.", "In reality the 5f states of U are much changed by spin–orbit coupling and by correlation, which are left out, so their figures are only a rough guide.", "The shares of the highest filled and the lowest empty state are means over any states that are degenerate with them. Those within 0.3 eV can differ, since a flatter band nearby can outweigh that state.", "The rest of the states lies in shells that aren't named, such as most elements' outer s, or in no orbital, as between the atoms. Most metals' empty p shells aren't projected on, so their neighbours' counts and shares take in part of that weight.", "The d shell of U is wide enough to take in part of the neighbours' states, so its weight in the filled states can be too high.", "These states are calculated without spin–orbit coupling, which would split Rb 4p.", "The remaining notes are on the crystal's structure and ground state.", "The ground state's moments on uranium are the spins alone, without the orbital moments that spin–orbit coupling brings. The real moments on uranium, and their order, may be quite different, or they may vanish.", "In our tests on UO₂, CeO₂ and CeF₃, the gap in r²SCAN+U was about 1 to 3 eV too narrow (against the measured gaps in Chen and Kaltsoyannis, J. Phys. Chem. C 126, 11426, 2022; Lukens et al., Chemical Science, 2023; and Itoh et al., Journal of Luminescence, 2009).", "With spin–orbit coupling a gap in r²SCAN+U is usually too narrow, so it needn't be nearer the real one than the gap without.", "r²SCAN+U can choose the wrong magnetic order, or give one to a crystal that really has none."], "caution": "The crystal's structure or ground state is in some doubt; see the notes after the results.", "structure": {"cell": {"a": 6.202, "c": 8.144}, "sites": [["Rb", "1a", 0, 0, 0], ["Rb", "2d", "1/3", "2/3", 0.2465], ["Na", "2d", "1/3", "2/3", 0.8421], ["U", "1b", 0, 0, 0.5], ["F", "3e", 0.5, 0, 0], ["F", "6i", 0.1604, 0.8396, 0.6644]], "relaxed_in": "r²SCAN+U (U = 1 eV on uranium)", "starting_structure": "a calculated one from the Alexandria database"}, "values": {"filled_shells": {"Rb 4p": {"electrons_per_atom": 6.0, "centre_eV": -9.87, "lower_mark_eV": -10.1, "upper_mark_eV": -9.7}, "U 6d": {"electrons_per_atom": 1.2, "centre_eV": -5.67, "lower_mark_eV": -6.8, "upper_mark_eV": -5.4}, "U 5f": {"electrons_per_atom": 2.7, "centre_eV": -1.34, "lower_mark_eV": -5.0, "upper_mark_eV": 0.0}, "F 2p": {"electrons_per_atom": 5.6, "centre_eV": -4.08, "lower_mark_eV": -5.7, "upper_mark_eV": -2.1}}, "shares_within_0.3_eV_of_the_valence_band_top_percent": {"U 5f": 94, "F 2p": 6, "the rest": 1}, "shares_within_0.3_eV_of_the_conduction_band_bottom_percent": {"U 5f": 91, "F 2p": 7, "the rest": 2}, "shares_of_the_highest_filled_state_percent": {"U 5f": 92, "F 2p": 7, "the rest": 1}, "shares_of_the_lowest_empty_state_percent": {"U 5f": 91, "F 2p": 7, "the rest": 2}, "other_spins_edge_below_the_valence_band_top_eV": 1.8, "other_spins_edge_above_the_conduction_band_bottom_eV": 0.6, "top_and_bottom_have_opposite_spins": false}, "ground_state": {"method": "r²SCAN+U", "program": "dft", "energy_above_hull_meV_per_atom": 65, "magnetic_order": "ferromagnetic", "kind_of_order_is_decided_in_this_method": false}, "notes_on_the_results": {"notes": ["The highest energy at which Rb 4p holds most of the states is −9.69 eV, and the next band begins 3.40 eV above that.", "The remaining notes are on the crystal's structure and ground state.", "The magnetic order is undecided, since the lowest states are too close to rank with confidence.", "The electrons with a U may settle in several states, and this is the lowest that a search found in this cell."]}, "run_times": {"this_property": ["r²SCAN+U single point with density of states (15 atoms, 75 k-points, 847-point k-mesh for the density of states, spin-polarised): 61 s on 16 vCPUs (Intel Xeon)."]}}